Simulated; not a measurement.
{"formula": "Sr3YCrO6", "space_group": "R-3c", "property": "a calculation that gave no result", "of": {"calculation": "magnetocrystalline anisotropy", "settings": {"functional": "r2SCAN", "self-consistent": false}}, "method": {"name": "magnetocrystalline anisotropy, for the crystal as relaxed in r²SCAN+U (U = 1 eV on Cr)", "program": "dft"}, "notes": ["The remaining notes are on the crystal's structure and ground state.", "In our tests on oxides, the gap in r²SCAN with a U missed measured ones by 0.5 eV on average, and was about as often too wide as too narrow.", "r²SCAN+U can choose the wrong magnetic order, or give one to a crystal that really has none."], "structure": {"cell": {"a": 9.762, "c": 11.304}, "sites": [["Sr", "18e", 0.3664, 0, 0.25], ["Y", "6a", 0, 0, 0.25], ["Cr", "6b", 0, 0, 0], ["O", "36f", 0.021, 0.1746, 0.3906]], "relaxed_in": "r²SCAN+U (U = 1 eV on Cr)", "starting_structure": "a guess, made by putting other elements into a known structure and scaling its cell"}, "ground_state": {"method": "r²SCAN+U", "program": "dft", "energy_above_hull_meV_per_atom": 0, "magnetic_order": "antiferromagnetic"}, "notes_on_the_results": {"notes": ["The anisotropy is not settled, since the spins' response to spin–orbit coupling comes out unstable in second variation. Self-consistent runs, which don't need that response, weren't made. An unstable response may be the method's fault, or the calculated collinear order may be no minimum."]}, "run_times": {"this_calculation": ["r²SCAN single point with force-theorem magnetic anisotropy, stopped by an error, 3 runs (22 atoms, 32 k-points, spin-polarised): 23 to 44 s each on 16 vCPUs (AMD EPYC), summing to 93 s.", "r²SCAN single point (22 atoms, 32 k-points, spin-polarised): 30 s on 4 vCPUs (AMD EPYC).", "pymatgen, Ewald sums of magnetic dipoles: 2 s on 4 vCPUs (AMD EPYC).", "Together these used 27 vCPU-minutes."]}}